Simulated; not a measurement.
{"formula": "W", "space_group": "Pm-3n", "property": "dilute substitutional solute", "of": {"solute": "Ba"}, "method": {"name": "r²SCAN supercell, relaxed in a fixed cell and corrected for its strain", "program": "dft", "known_error": "In pure non-magnetic metals, plain r²SCAN missed 22 measured heats of solution by 0.13 eV on average and up to 0.5, 32 changes of volume by 0.6 Å³ and up to 3.8, with transition metals' the worst, and 18 bindings with a vacancy by 0.07 eV and up to 0.2, and all three heats at saturation were 0.3 to 0.7 eV too high."}, "notes": ["One atom of Ba took the place of one of W in a supercell of 64 atoms that repeats every 10.1 Å, and the atoms were relaxed in the fixed cell. Each of two unlike sites was calculated.", "No site between the atoms was calculated. Each relaxation kept its starting symmetry, so a lower form with less would have been missed. Zero-point motion and the entropy of vibrations are left out.", "An element's sites are numbered in the order in which the structure lists them.", "The values leave out spin–orbit coupling.", "The remaining notes are on the crystal's structure and ground state.", "A real form can lie above another if it is made at high pressure or temperature. DFT can also misrank two forms, as r²SCAN puts rutile above anatase, and hcp Co above bcc."], "values": {"replaces": "W", "site": ["W", "6c", 0.25, 0, 0.5], "heat_of_solution_from_its_element_eV": 8.14, "the_same_with_the_replaced_atom_put_in_its_reference_form_eV": 8.03, "heat_of_solution_at_saturation_eV": null, "change_of_volume_Å3_per_solute_atom": 9.3, "strongest_binding_with_a_neighbouring_vacancy_that_is_not_rare_eV": 4.34}, "structure": {"cell": {"a": 5.054}, "sites": [["W", "2a", 0, 0, 0], ["W", "6c", 0.25, 0, 0.5]], "relaxed_in": "r²SCAN", "starting_structure": "a calculated one from the Open Quantum Materials Database"}, "ground_state": {"method": "r²SCAN", "program": "dft", "energy_above_hull_meV_per_atom": 111, "magnetic_order": "none"}, "notes_on_the_results": {"notes": ["Its heat of solution on W2 is 8.03 eV, counted from bcc Ba (space group Im-3m). It would be 8.47 eV on W1. None of the compounds of Ba that were calculated would form first, so the heat at saturation is the same. The higher that is, the less dissolves. The heats in these notes put the replaced atom in its element's reference form, which by this method lies 110 meV per atom below the host. That lowers them by as much, or by more where a compound sets one. The heat at saturation isn't settled for this form of the host, and is only for information.", "Relaxing moves the nearest atoms: 6 W by 0.06 Å outwards on average. By the cell's stress and the host's bulk modulus, each atom of Ba would swell the crystal by 9.3 Å³, or 58% of a mean atom's volume. For the fixed cell's strain, 0.05 eV has been taken off its energy there. No moment was put on the solute.", "Its binding energy with a vacancy of W2 at 2.53 Å is 4.34 eV, so they attract. There the Ba, which is on W2, moves 1.26 Å towards the empty site, which is 50% of the way. With other neighbours it is 2.86 eV for W1 at 2.83 Å. Each is counted from the solute and the vacancy in cells of their own, with every cell corrected for its strain. With the vacancy of W1 at 2.83 Å, the Ba has gone 46% of the way to that site, and the pair might part more easily by leaving it there. A lone vacancy takes 3.74 eV on W2 and 4.17 eV on W1. A kind that takes over 0.3 eV more than the cheapest is rare, and its binding doesn't count.", "The remaining notes are on the crystal's structure and ground state.", "The crystal lies 111 meV per atom above another structure of this formula, a measured one (COD 9006486) in space group Im-3m."]}, "run_times": {"this_property": ["Choice of a supercell: 2 s on 16 vCPUs (AMD EPYC).", "r²SCAN single point, 3 runs (8 atoms, 1,024 k-points): 7 to 11 s each on 4 vCPUs (AMD EPYC), summing to 27 s.", "r²SCAN single point, 12 runs: from 29 s (64 atoms, 3×3×3 k-mesh, spin-polarised) to 5.4 min (63 atoms, 128 k-points) on 16 vCPUs (AMD EPYC), summing to 23 min.", "r²SCAN relaxation in a fixed cell, 12 runs (3×3×3 k-mesh): from 22 s (64 atoms, 4 steps) to 3.8 min (63 atoms, 11 steps) on 16 vCPUs, summing to 17 min.", "Together these used 11 vCPU-hours.", "Its runs, timed or not, include those on the perfect crystal, but not any shared ones behind its elements' energies and its competing phases."]}}